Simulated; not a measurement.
{"material": "monolayer WSi₂N₄ on Ru(11-20)", "family": "contacts to monolayer semiconductors", "design": {"channel": "WSi2N4", "contact": "Ru", "face": "(11-20)"}, "system": "monolayer WSi₂N₄ on Ru(11-20)", "channel": "WSi₂N₄", "contact": "Ru", "contact_structure": "hcp", "contact_face": "(11-20)", "method": "One unstrained sheet on a slab of the contact, relaxed in r²SCAN+rVV10 by our DFT code, with 0.1 eV of Gaussian smearing, from a structure that the learned potential PET-MAD had chosen and relaxed. The free sheet's HSE06 band edges, with spin–orbit shifts from r²SCAN in VASP, are placed by the electrostatic potential at the sheet's innermost atoms. The values are the cells' weighted mean.", "check_against_measurements": {"summary": "Against published spectra of 18 monolayers on clean conductors (such as those of Bruix et al.), hole barriers were 0.20 eV off (root mean square, and 0.64 at worst), and the change from one channel to another 0.13 eV off, while three monolayer transistors' electron barriers (Xing et al. and Liu et al.) were 0.16 to 0.63 eV under the calculated ones. The change from one contact to another is much less sure: in those spectra it was 0.23 eV off, no better than predicting no change (0.20), and in devices, mostly of thicker flakes that were calculated as one sheet, it was 0.34 eV off against 0.42, a gain that rests on one laboratory's series, with only 5 of 14 large calculated changes measured at half their size or more. One more measured contact gave no result, as its relaxation didn't settle. A later comparison, with one spectrum each of MoSSe, WSSe, PtTe₂, phosphorene, arsenene and PbI₂ (such as that of Sakano et al.), was worse: their hole barriers were 0.38 eV off (0.73 for phosphorene), and a change of channel 0.41 eV, against 0.73 for predicting none. Beyond those, only the dichalcogenides of Mo and W, PtSe₂, InSe and GaSe were compared. The other properties, the metallic compounds and most of the other contacts weren't.", "properties": {"electron barrier": {"bar": "missed, with an error of 0.23 eV in a change of contact in spectra, against 0.20 for predicting no change, though it met the bar in devices and, over all the spectra, for a change of channel", "least_change_taken_as_resolved": "0.45 eV"}, "hole barrier": {"bar": "missed, with an error of 0.23 eV in a change of contact in spectra, against 0.20 for predicting no change, though it met the bar in devices and, over all the spectra, for a change of channel", "least_change_taken_as_resolved": "0.45 eV"}}, "failed": {"a barrier's change between two contacts, against spectra": "an error in a change of 0.23 eV, against a bar of 0.40 and 0.20 for predicting no change, though it beat that against devices"}}, "limits": "This is an ideal, clean and static contact to an undoped sheet, unlike a metal that is evaporated straight onto one. The free sheet's edges are moved rigidly, which leaves out the contact's screening of the gap and the mixing of their states. Barriers read from transistors can be far lower. Only pure Fe, Co and Ni have spin, and no charge density wave is looked for, though a contact's free top layer can relax into one. The sheet can shift one thin slab's work function by up to about 0.3 eV.", "caution": "Some of these results are doubtful; see the notes after them.", "definitions": "The electron barrier is the sheet's conduction edge less the Fermi level, and the hole barrier the Fermi level less its valence edge. The spacing is between the two facing planes of atoms. The work of separation parts the two without letting either relax.", "free_sheet": {"structure": "MoSi₂N₄ type (α₁)", "lattice_A": [2.892, 2.892], "ionisation_energy_eV": 5.548, "electron_affinity_eV": 2.854}, "values": {"electron_barrier_eV": 0.615, "hole_barrier_eV": 2.079, "work_function_of_slab_underside_eV": 4.438, "vacuum_level_change_on_adding_sheet_eV": -0.966, "rigid_work_of_separation_J_per_m2": 0.864, "spacing_between_outer_planes_A": 2.28}, "cells": [{"contact_thickness": "6 planes", "contact_strains": [-0.0018, -0.0258], "area_A2": 115.88, "weight": 0.5, "values": {"electron_barrier_eV": 0.606, "hole_barrier_eV": 2.088, "work_function_of_slab_underside_eV": 4.481, "vacuum_level_change_on_adding_sheet_eV": -1.017, "rigid_work_of_separation_J_per_m2": 0.846, "spacing_between_outer_planes_A": 2.293}, "largest_force_eV_per_A": 0.033, "structure_from_learned_potential": {"cell_A": [[-8.676, 5.009, 0.0], [-10.121, -7.513, 0.0], [0.0, 0.0, 30.069]], "symbols": ["W", "N", "Si", "N", "N", "Si", "N", "W", "N", "Si", "N", "N", "Si", "N", "W", "N", "Si", "N", "N", "Si", "N", "W", "N", "Si", "N", "N", "Si", "N", "W", "N", "Si", "N", "N", "Si", "N", "W", "N", "Si", "N", "N", "Si", "N", "W", "N", "Si", "N", "N", "Si", "N", "W", "N", "Si", "N", "N", "Si", "N", "W", "N", "Si", "N", "N", "Si", "N", "W", "N", "Si", "N", "N", "Si", "N", "W", "N", "Si", "N", "N", "Si", "N", "W", "N", "Si", "N", "N", "Si", "N", "W", "N", "Si", "N", "N", "Si", "N", "W", "N", "Si", "N", "N", "Si", "N", "W", "N", "Si", "N", "N", "Si", "N", "W", "N", "Si", "N", "N", "Si", "N", "Ru", "Ru", "Ru", "Ru", "Ru", "Ru", "Ru", "Ru", "Ru", "Ru", "Ru", "Ru", "Ru", "Ru", "Ru", "Ru", "Ru", "Ru", "Ru", "Ru", "Ru", "Ru", "Ru", "Ru", "Ru", "Ru", "Ru", "Ru", "Ru", "Ru", "Ru", "Ru", "Ru", "Ru", "Ru", "Ru", "Ru", "Ru", "Ru", "Ru", "Ru", "Ru", "Ru", "Ru", "Ru", "Ru", "Ru", "Ru", "Ru", "Ru", "Ru", "Ru", "Ru", "Ru", "Ru", "Ru", "Ru", "Ru", "Ru", "Ru", "Ru", "Ru", "Ru", "Ru", "Ru", "Ru", "Ru", "Ru", "Ru", "Ru", "Ru", "Ru"], "positions_A": [[-27.939, -4.093, 19.559], [-27.937, -2.422, 20.825], [-27.942, -2.424, 22.554], [-26.497, -3.259, 23.06], [-27.946, -2.431, 18.272], [-27.93, -2.45, 16.562], [-26.469, -3.267, 16.056], [-23.603, -6.593, 19.566], [-23.608, -4.924, 20.831], [-23.607, -4.926, 22.559], [-22.159, -5.759, 23.065], [-23.603, -4.912, 18.292], [-23.592, -4.913, 16.59], [-22.167, -5.768, 16.091], [-25.052, -4.087, 19.556], [-25.054, -2.418, 20.821], [-25.053, -2.423, 22.551], [-23.608, -3.256, 23.062], [-25.046, -2.405, 18.274], [-25.044, -2.405, 16.571], [-23.596, -3.234, 16.049], [-26.497, -1.584, 19.547], [-26.497, 0.084, 20.815], [-26.499, 0.081, 22.546], [-25.054, -0.753, 23.056], [-26.502, 0.088, 18.256], [-26.501, 0.094, 16.546], [-25.04, -0.72, 16.022], [-20.707, -6.599, 19.568], [-20.708, -4.925, 20.829], [-20.713, -4.926, 22.557], [-19.266, -5.762, 23.059], [-20.704, -4.938, 18.29], [-20.716, -4.955, 16.588], [-19.263, -5.792, 16.024], [-22.155, -4.093, 19.568], [-22.161, -2.421, 20.831], [-22.162, -2.421, 22.558], [-20.713, -3.255, 23.061], [-22.152, -2.433, 18.296], [-22.147, -2.426, 16.595], [-20.719, -3.292, 16.055], [-23.604, -1.583, 19.558], [-23.611, 0.084, 20.825], [-23.609, 0.082, 22.553], [-22.162, -0.751, 23.062], [-23.602, 0.094, 18.279], [-23.584, 0.088, 16.574], [-22.151, -0.766, 16.094], [-19.265, -4.09, 19.552], [-19.262, -2.422, 20.821], [-19.268, -2.423, 22.551], [-17.822, -3.259, 23.055], [-19.275, -2.416, 18.273], [-19.284, -2.424, 16.567], [-17.836, -3.236, 16.019], [-20.711, -1.588, 19.568], [-20.71, 0.083, 20.833], [-20.714, 0.082, 22.56], [-19.267, -0.754, 23.06], [-20.71, 0.075, 18.304], [-20.728, 0.088, 16.604], [-19.293, -0.743, 16.028], [-22.159, 0.918, 19.571], [-22.161, 2.588, 20.836], [-22.161, 2.587, 22.563], [-20.713, 1.752, 23.068], [-22.164, 2.586, 18.31], [-22.144, 2.602, 16.61], [-20.726, 1.748, 16.124], [-16.377, -4.088, 19.545], [-16.381, -2.422, 20.817], [-16.379, -2.424, 22.548], [-14.934, -3.257, 23.06], [-16.37, -2.419, 18.255], [-16.371, -2.415, 16.544], [-14.899, -3.242, 16.03], [-17.82, -1.586, 19.543], [-17.821, 0.079, 20.819], [-17.822, 0.079, 22.55], [-16.377, -0.755, 23.057], [-17.818, 0.08, 18.254], [-17.818, 0.078, 16.541], [-16.347, -0.742, 16.01], [-19.263, 0.916, 19.558], [-19.263, 2.584, 20.83], [-19.267, 2.585, 22.559], [-17.82, 1.748, 23.06], [-19.256, 2.589, 18.287], [-19.28, 2.572, 16.582], [-17.824, 1.753, 16.012], [-14.932, -1.585, 19.563], [-14.931, 0.084, 20.83], [-14.931, 0.081, 22.558], [-13.485, -0.752, 23.069], [-14.935, 0.09, 18.294], [-14.911, 0.088, 16.593], [-13.472, -0.747, 16.124], [-16.376, 0.917, 19.557], [-16.374, 2.587, 20.824], [-16.376, 2.584, 22.554], [-14.93, 1.751, 23.065], [-16.378, 2.577, 18.275], [-16.364, 2.584, 16.569], [-14.903, 1.757, 16.058], [-12.034, -1.588, 19.572], [-12.037, 0.083, 20.836], [-12.038, 0.082, 22.563], [-10.59, -0.753, 23.064], [-12.024, 0.08, 18.304], [-12.041, 0.085, 16.603], [-10.606, -0.768, 16.038], [-9.165, 0.927, 13.622], [-4.531, 0.399, 13.617], [0.094, -0.04, 13.61], [-14.288, -2.965, 13.661], [-9.59, -3.314, 13.644], [-5.1, -3.759, 13.618], [-10.463, 3.133, 13.615], [-5.909, 2.549, 13.621], [-11.325, -5.315, 13.646], [-15.57, -0.718, 13.625], [-10.879, -1.083, 13.663], [-6.38, -1.522, 13.592], [-11.463, 1.048, 12.341], [-6.889, 0.615, 12.307], [-2.279, 0.219, 12.316], [-16.499, -2.74, 12.319], [-11.916, -3.132, 12.367], [-7.363, -3.551, 12.315], [-4.052, -1.733, 12.32], [-8.139, 2.861, 12.301], [-13.677, -5.08, 12.345], [-9.104, -5.492, 12.318], [-13.218, -0.92, 12.358], [-8.644, -1.297, 12.329], [-13.736, 1.252, 10.988], [-9.158, 0.835, 10.988], [-4.579, 0.417, 10.988], [-18.797, -2.504, 10.988], [-14.218, -2.922, 10.988], [-9.64, -3.339, 10.988], [-6.346, -1.53, 10.988], [-10.443, 3.061, 10.988], [-5.864, 2.644, 10.988], [-11.407, -5.287, 10.988], [-15.504, -0.696, 10.988], [-10.925, -1.113, 10.988], [-7.35, -3.548, 9.617], [-11.447, 1.044, 9.617], [-6.868, 0.626, 9.617], [-2.289, 0.209, 9.617], [-16.508, -2.713, 9.617], [-11.929, -3.13, 9.617], [-8.635, -1.322, 9.617], [-4.057, -1.739, 9.617], [-8.153, 2.852, 9.617], [-13.696, -5.078, 9.617], [-9.117, -5.496, 9.617], [-13.214, -0.904, 9.617], [-9.64, -3.339, 8.258], [-13.736, 1.252, 8.258], [-9.158, 0.835, 8.258], [-4.579, 0.417, 8.258], [-18.797, -2.504, 8.258], [-14.218, -2.922, 8.258], [-10.925, -1.113, 8.258], [-6.346, -1.53, 8.258], [-10.443, 3.061, 8.258], [-5.864, 2.644, 8.258], [-11.407, -5.287, 8.258], [-15.504, -0.696, 8.258], [-11.929, -3.13, 7.0], [-7.35, -3.548, 7.0], [-11.447, 1.044, 7.0], [-6.868, 0.626, 7.0], [-2.289, 0.209, 7.0], [-16.508, -2.713, 7.0], [-13.214, -0.904, 7.0], [-8.635, -1.322, 7.0], [-4.057, -1.739, 7.0], [-8.153, 2.852, 7.0], [-13.696, -5.078, 7.0], [-9.117, -5.496, 7.0]]}, "structure_after_dft": {"cell_A": [[-8.676, 5.009, 0.0], [-10.121, -7.513, 0.0], [0.0, 0.0, 30.069]], "symbols": ["W", "N", "Si", "N", "N", "Si", "N", "W", "N", "Si", "N", "N", "Si", "N", "W", "N", "Si", "N", "N", "Si", "N", "W", "N", "Si", "N", "N", "Si", "N", "W", "N", "Si", "N", "N", "Si", "N", "W", "N", "Si", "N", "N", "Si", "N", "W", "N", "Si", "N", "N", "Si", "N", "W", "N", "Si", "N", "N", "Si", "N", "W", "N", "Si", "N", "N", "Si", "N", "W", "N", "Si", "N", "N", "Si", "N", "W", "N", "Si", "N", "N", "Si", "N", "W", "N", "Si", "N", "N", "Si", "N", "W", "N", "Si", "N", "N", "Si", "N", "W", "N", "Si", "N", "N", "Si", "N", "W", "N", "Si", "N", "N", "Si", "N", "W", "N", "Si", "N", "N", "Si", "N", "Ru", "Ru", "Ru", "Ru", "Ru", "Ru", "Ru", "Ru", "Ru", "Ru", "Ru", "Ru", "Ru", "Ru", "Ru", "Ru", "Ru", "Ru", "Ru", "Ru", "Ru", "Ru", "Ru", "Ru", "Ru", "Ru", "Ru", "Ru", "Ru", "Ru", "Ru", "Ru", "Ru", "Ru", "Ru", "Ru", "Ru", "Ru", "Ru", "Ru", "Ru", "Ru", "Ru", "Ru", "Ru", "Ru", "Ru", "Ru", "Ru", "Ru", "Ru", "Ru", "Ru", "Ru", "Ru", "Ru", "Ru", "Ru", "Ru", "Ru", "Ru", "Ru", "Ru", "Ru", "Ru", "Ru", "Ru", "Ru", "Ru", "Ru", "Ru", "Ru"], "positions_A": [[-27.796, -4.061, 19.499], [-27.793, -2.395, 20.748], [-27.799, -2.393, 22.485], [-26.356, -3.228, 22.984], [-27.8, -2.407, 18.2], [-27.786, -2.422, 16.414], [-26.293, -3.265, 16.032], [-23.462, -6.564, 19.521], [-23.465, -4.893, 20.768], [-23.464, -4.895, 22.502], [-22.016, -5.728, 22.992], [-23.463, -4.886, 18.271], [-23.442, -4.882, 16.546], [-22.026, -5.748, 16.099], [-24.909, -4.058, 19.51], [-24.916, -2.387, 20.756], [-24.912, -2.392, 22.491], [-23.467, -3.225, 22.991], [-24.9, -2.38, 18.252], [-24.898, -2.38, 16.526], [-23.447, -3.202, 16.043], [-26.36, -1.559, 19.488], [-26.36, 0.11, 20.748], [-26.357, 0.11, 22.484], [-24.914, -0.723, 22.987], [-26.357, 0.119, 18.241], [-26.359, 0.13, 16.514], [-24.908, -0.694, 16.017], [-20.561, -6.573, 19.504], [-20.562, -4.9, 20.758], [-20.57, -4.897, 22.491], [-19.125, -5.734, 22.981], [-20.564, -4.906, 18.26], [-20.574, -4.922, 16.53], [-19.111, -5.735, 16.01], [-22.013, -4.066, 19.52], [-22.018, -2.394, 20.769], [-22.018, -2.392, 22.501], [-20.571, -3.228, 22.987], [-22.014, -2.4, 18.281], [-22.008, -2.389, 16.557], [-20.606, -3.264, 16.046], [-23.463, -1.553, 19.516], [-23.472, 0.114, 20.769], [-23.466, 0.112, 22.503], [-22.02, -0.722, 22.997], [-23.467, 0.126, 18.263], [-23.454, 0.122, 16.529], [-22.019, -0.727, 16.11], [-19.126, -4.057, 19.497], [-19.122, -2.396, 20.755], [-19.125, -2.394, 22.491], [-17.681, -3.231, 22.984], [-19.138, -2.384, 18.22], [-19.153, -2.384, 16.446], [-17.678, -3.208, 16.016], [-20.569, -1.561, 19.52], [-20.569, 0.11, 20.776], [-20.571, 0.112, 22.507], [-19.124, -0.727, 22.992], [-20.573, 0.109, 18.298], [-20.598, 0.131, 16.579], [-19.166, -0.677, 16.024], [-22.021, 0.948, 19.532], [-22.021, 2.619, 20.778], [-22.017, 2.618, 22.51], [-20.569, 1.783, 22.999], [-22.028, 2.614, 18.291], [-22.004, 2.637, 16.56], [-20.589, 1.78, 16.136], [-16.238, -4.06, 19.508], [-16.242, -2.393, 20.759], [-16.236, -2.394, 22.494], [-14.791, -3.227, 22.996], [-16.228, -2.39, 18.249], [-16.233, -2.387, 16.522], [-14.768, -3.206, 16.023], [-17.686, -1.56, 19.497], [-17.68, 0.105, 20.761], [-17.679, 0.109, 22.496], [-16.234, -0.725, 22.992], [-17.683, 0.111, 18.247], [-17.694, 0.114, 16.516], [-16.226, -0.714, 16.025], [-19.124, 0.947, 19.522], [-19.117, 2.618, 20.767], [-19.123, 2.616, 22.5], [-17.677, 1.778, 22.989], [-19.12, 2.617, 18.269], [-19.146, 2.603, 16.538], [-17.683, 1.786, 16.028], [-14.791, -1.555, 19.523], [-14.79, 0.115, 20.77], [-14.788, 0.113, 22.504], [-13.34, -0.72, 23.0], [-14.796, 0.118, 18.271], [-14.772, 0.114, 16.537], [-13.337, -0.716, 16.127], [-16.236, 0.944, 19.515], [-16.233, 2.618, 20.758], [-16.233, 2.616, 22.493], [-14.788, 1.783, 22.994], [-16.228, 2.601, 18.252], [-16.208, 2.602, 16.522], [-14.748, 1.781, 16.04], [-11.895, -1.561, 19.529], [-11.889, 0.114, 20.769], [-11.894, 0.114, 22.502], [-10.446, -0.722, 22.989], [-11.888, 0.104, 18.289], [-11.909, 0.112, 16.567], [-10.495, -0.747, 16.022], [-9.085, 0.924, 13.795], [-4.484, 0.331, 13.738], [0.205, -0.053, 13.774], [-14.198, -2.967, 13.774], [-9.448, -3.343, 13.774], [-5.072, -3.752, 13.716], [-10.552, 3.158, 13.75], [-5.947, 2.54, 13.741], [-11.397, -5.313, 13.753], [-15.697, -0.69, 13.767], [-10.954, -1.098, 13.778], [-6.52, -1.472, 13.724], [-11.456, 1.072, 12.447], [-6.906, 0.625, 12.372], [-2.276, 0.224, 12.395], [-16.475, -2.752, 12.396], [-11.905, -3.125, 12.454], [-7.346, -3.556, 12.388], [-4.061, -1.737, 12.39], [-8.146, 2.876, 12.39], [-13.684, -5.102, 12.439], [-9.122, -5.502, 12.392], [-13.225, -0.918, 12.445], [-8.658, -1.299, 12.398], [-13.736, 1.252, 11.08], [-9.158, 0.835, 11.08], [-4.579, 0.417, 11.08], [-18.797, -2.504, 11.08], [-14.218, -2.922, 11.08], [-9.64, -3.339, 11.08], [-6.346, -1.53, 11.08], [-10.443, 3.061, 11.08], [-5.864, 2.644, 11.08], [-11.407, -5.287, 11.08], [-15.504, -0.696, 11.08], [-10.925, -1.113, 11.08], [-7.35, -3.548, 9.7], [-11.447, 1.044, 9.7], [-6.868, 0.626, 9.7], [-2.289, 0.209, 9.7], [-16.508, -2.713, 9.7], [-11.929, -3.13, 9.7], [-8.635, -1.322, 9.7], [-4.057, -1.739, 9.7], [-8.153, 2.852, 9.7], [-13.696, -5.078, 9.7], [-9.117, -5.496, 9.7], [-13.214, -0.904, 9.7], [-9.64, -3.339, 8.336], [-13.736, 1.252, 8.336], [-9.158, 0.835, 8.336], [-4.579, 0.417, 8.336], [-18.797, -2.504, 8.336], [-14.218, -2.922, 8.336], [-10.925, -1.113, 8.336], [-6.346, -1.53, 8.336], [-10.443, 3.061, 8.336], [-5.864, 2.644, 8.336], [-11.407, -5.287, 8.336], [-15.504, -0.696, 8.336], [-11.929, -3.13, 7.057], [-7.35, -3.548, 7.057], [-11.447, 1.044, 7.057], [-6.868, 0.626, 7.057], [-2.289, 0.209, 7.057], [-16.508, -2.713, 7.057], [-13.214, -0.904, 7.057], [-8.635, -1.322, 7.057], [-4.057, -1.739, 7.057], [-8.153, 2.852, 7.057], [-13.696, -5.078, 7.057], [-9.117, -5.496, 7.057]]}}, {"contact_thickness": "7 planes", "contact_strains": [-0.0018, -0.0258], "area_A2": 115.88, "weight": 0.5, "values": {"electron_barrier_eV": 0.623, "hole_barrier_eV": 2.071, "work_function_of_slab_underside_eV": 4.395, "vacuum_level_change_on_adding_sheet_eV": -0.914, "rigid_work_of_separation_J_per_m2": 0.882, "spacing_between_outer_planes_A": 2.268}, "largest_force_eV_per_A": 0.021, "structure_from_learned_potential": {"cell_A": [[-8.676, 5.009, 0.0], [-10.121, -7.513, 0.0], [0.0, 0.0, 31.429]], "symbols": ["W", "N", "Si", "N", "N", "Si", "N", "W", "N", "Si", "N", "N", "Si", "N", "W", "N", "Si", "N", "N", "Si", "N", "W", "N", "Si", "N", "N", "Si", "N", "W", "N", "Si", "N", "N", "Si", "N", "W", "N", "Si", "N", "N", "Si", "N", "W", "N", "Si", "N", "N", "Si", "N", "W", "N", "Si", "N", "N", "Si", "N", "W", "N", "Si", "N", "N", "Si", "N", "W", "N", "Si", "N", "N", "Si", "N", "W", "N", "Si", "N", "N", "Si", "N", "W", "N", "Si", "N", "N", "Si", "N", "W", "N", "Si", "N", "N", "Si", "N", "W", "N", "Si", "N", "N", "Si", "N", "W", "N", "Si", "N", "N", "Si", "N", "W", "N", "Si", "N", "N", "Si", "N", "Ru", "Ru", "Ru", "Ru", "Ru", "Ru", "Ru", "Ru", "Ru", "Ru", "Ru", "Ru", "Ru", "Ru", "Ru", "Ru", "Ru", "Ru", "Ru", "Ru", "Ru", "Ru", "Ru", "Ru", "Ru", "Ru", "Ru", "Ru", "Ru", "Ru", "Ru", "Ru", "Ru", "Ru", "Ru", "Ru", "Ru", "Ru", "Ru", "Ru", "Ru", "Ru", "Ru", "Ru", "Ru", "Ru", "Ru", "Ru", "Ru", "Ru", "Ru", "Ru", "Ru", "Ru", "Ru", "Ru", "Ru", "Ru", "Ru", "Ru", "Ru", "Ru", "Ru", "Ru", "Ru", "Ru", "Ru", "Ru", "Ru", "Ru", "Ru", "Ru", "Ru", "Ru", "Ru", "Ru", "Ru", "Ru", "Ru", "Ru", "Ru", "Ru", "Ru", "Ru"], "positions_A": [[-28.878, -2.4, 20.919], [-28.878, -0.731, 22.19], [-28.882, -0.73, 23.918], [-27.434, -1.567, 24.417], [-28.872, -0.727, 19.648], [-28.896, -0.745, 17.943], [-27.442, -1.565, 17.371], [-24.548, -4.9, 20.922], [-24.547, -3.231, 22.188], [-24.545, -3.234, 23.917], [-23.099, -4.066, 24.428], [-24.552, -3.226, 19.652], [-24.527, -3.229, 17.951], [-23.088, -4.064, 17.486], [-25.992, -2.399, 20.915], [-25.988, -0.728, 22.182], [-25.99, -0.731, 23.911], [-24.545, -1.564, 24.423], [-25.993, -0.74, 19.632], [-25.98, -0.734, 17.927], [-24.517, -1.56, 17.414], [-27.433, 0.104, 20.918], [-27.43, 1.776, 22.183], [-27.435, 1.774, 23.912], [-25.99, 0.939, 24.417], [-27.44, 1.765, 19.63], [-27.424, 1.746, 17.92], [-25.963, 0.928, 17.413], [-21.65, -4.904, 20.932], [-21.652, -3.232, 22.195], [-21.653, -3.233, 23.922], [-20.204, -4.068, 24.422], [-21.639, -3.236, 19.664], [-21.656, -3.232, 17.962], [-20.224, -4.087, 17.397], [-23.097, -2.395, 20.925], [-23.102, -0.726, 22.189], [-23.1, -0.728, 23.918], [-21.652, -1.561, 24.424], [-23.097, -0.714, 19.649], [-23.085, -0.716, 17.947], [-21.66, -1.572, 17.452], [-24.545, 0.111, 20.913], [-24.548, 1.78, 22.179], [-24.546, 1.775, 23.909], [-23.101, 0.943, 24.421], [-24.54, 1.794, 19.632], [-24.539, 1.793, 17.929], [-23.089, 0.965, 17.406], [-20.201, -2.402, 20.927], [-20.202, -0.728, 22.188], [-20.206, -0.728, 23.916], [-18.759, -1.564, 24.417], [-20.197, -0.741, 19.65], [-20.21, -0.759, 17.949], [-18.758, -1.597, 17.382], [-21.649, 0.104, 20.927], [-21.655, 1.776, 22.191], [-21.655, 1.777, 23.918], [-20.206, 0.943, 24.42], [-21.645, 1.765, 19.656], [-21.641, 1.772, 17.955], [-20.215, 0.903, 17.416], [-23.097, 2.615, 20.918], [-23.106, 4.282, 22.184], [-23.102, 4.28, 23.913], [-21.655, 3.448, 24.423], [-23.097, 4.291, 19.639], [-23.079, 4.286, 17.933], [-21.645, 3.432, 17.457], [-17.316, -2.395, 20.905], [-17.315, -0.727, 22.173], [-17.316, -0.73, 23.904], [-15.872, -1.564, 24.415], [-17.321, -0.724, 19.614], [-17.321, -0.718, 17.904], [-15.859, -1.53, 17.378], [-18.759, 0.108, 20.911], [-18.756, 1.775, 22.181], [-18.76, 1.775, 23.91], [-17.315, 0.939, 24.413], [-18.77, 1.782, 19.632], [-18.78, 1.774, 17.927], [-17.333, 0.961, 17.377], [-20.206, 2.609, 20.929], [-20.204, 4.281, 22.194], [-20.207, 4.281, 23.921], [-18.759, 3.444, 24.42], [-20.205, 4.273, 19.667], [-20.224, 4.286, 17.966], [-18.79, 3.454, 17.388], [-15.871, 0.11, 20.904], [-15.875, 1.776, 22.176], [-15.871, 1.774, 23.906], [-14.427, 0.941, 24.42], [-15.865, 1.778, 19.614], [-15.867, 1.781, 17.902], [-14.394, 0.955, 17.389], [-17.314, 2.611, 20.902], [-17.314, 4.276, 22.178], [-17.315, 4.277, 23.908], [-15.87, 3.443, 24.415], [-17.313, 4.277, 19.612], [-17.314, 4.275, 17.9], [-15.842, 3.454, 17.367], [-12.978, 0.106, 20.932], [-12.98, 1.778, 22.197], [-12.978, 1.776, 23.923], [-11.53, 0.942, 24.428], [-12.984, 1.775, 19.671], [-12.964, 1.79, 17.972], [-11.546, 0.936, 17.488], [-9.099, 0.861, 15.011], [-4.619, 0.415, 14.985], [0.0, 0.1, 14.99], [-14.168, -2.953, 14.987], [-9.532, -3.382, 14.982], [-5.132, -3.802, 15.029], [-10.396, 3.095, 15.028], [-5.907, 2.656, 14.96], [-11.435, -5.208, 14.986], [-15.551, -0.796, 14.992], [-10.84, -1.147, 15.016], [-6.422, -1.549, 14.995], [-11.431, 1.042, 13.736], [-6.879, 0.622, 13.676], [-2.301, 0.216, 13.707], [-16.526, -2.725, 13.668], [-11.916, -3.12, 13.68], [-7.337, -3.576, 13.683], [-4.061, -1.754, 13.724], [-8.163, 2.878, 13.694], [-13.694, -5.073, 13.682], [-9.103, -5.486, 13.663], [-13.198, -0.907, 13.713], [-8.624, -1.318, 13.682], [-13.736, 1.252, 12.357], [-9.158, 0.835, 12.357], [-4.579, 0.417, 12.357], [-18.797, -2.504, 12.357], [-14.218, -2.922, 12.357], [-9.64, -3.339, 12.357], [-6.346, -1.53, 12.357], [-10.443, 3.061, 12.357], [-5.864, 2.644, 12.357], [-11.407, -5.287, 12.357], [-15.504, -0.696, 12.357], [-10.925, -1.113, 12.357], [-7.35, -3.548, 10.986], [-11.447, 1.044, 10.986], [-6.868, 0.626, 10.986], [-2.289, 0.209, 10.986], [-16.508, -2.713, 10.986], [-11.929, -3.13, 10.986], [-8.635, -1.322, 10.986], [-4.057, -1.739, 10.986], [-8.153, 2.852, 10.986], [-13.696, -5.078, 10.986], [-9.117, -5.496, 10.986], [-13.214, -0.904, 10.986], [-9.64, -3.339, 9.603], [-13.736, 1.252, 9.603], [-9.158, 0.835, 9.603], [-4.579, 0.417, 9.603], [-18.797, -2.504, 9.603], [-14.218, -2.922, 9.603], [-10.925, -1.113, 9.603], [-6.346, -1.53, 9.603], [-10.443, 3.061, 9.603], [-5.864, 2.644, 9.603], [-11.407, -5.287, 9.603], [-15.504, -0.696, 9.603], [-11.929, -3.13, 8.267], [-7.35, -3.548, 8.267], [-11.447, 1.044, 8.267], [-6.868, 0.626, 8.267], [-2.289, 0.209, 8.267], [-16.508, -2.713, 8.267], [-13.214, -0.904, 8.267], [-8.635, -1.322, 8.267], [-4.057, -1.739, 8.267], [-8.153, 2.852, 8.267], [-13.696, -5.078, 8.267], [-9.117, -5.496, 8.267], [-14.218, -2.922, 7.0], [-9.64, -3.339, 7.0], [-13.736, 1.252, 7.0], [-9.158, 0.835, 7.0], [-4.579, 0.417, 7.0], [-18.797, -2.504, 7.0], [-15.504, -0.696, 7.0], [-10.925, -1.113, 7.0], [-6.346, -1.53, 7.0], [-10.443, 3.061, 7.0], [-5.864, 2.644, 7.0], [-11.407, -5.287, 7.0]]}, "structure_after_dft": {"cell_A": [[-8.676, 5.009, 0.0], [-10.121, -7.513, 0.0], [0.0, 0.0, 31.429]], "symbols": ["W", "N", "Si", "N", "N", "Si", "N", "W", "N", "Si", "N", "N", "Si", "N", "W", "N", "Si", "N", "N", "Si", "N", "W", "N", "Si", "N", "N", "Si", "N", "W", "N", "Si", "N", "N", "Si", "N", "W", "N", "Si", "N", "N", "Si", "N", "W", "N", "Si", "N", "N", "Si", "N", "W", "N", "Si", "N", "N", "Si", "N", "W", "N", "Si", "N", "N", "Si", "N", "W", "N", "Si", "N", "N", "Si", "N", "W", "N", "Si", "N", "N", "Si", "N", "W", "N", "Si", "N", "N", "Si", "N", "W", "N", "Si", "N", "N", "Si", "N", "W", "N", "Si", "N", "N", "Si", "N", "W", "N", "Si", "N", "N", "Si", "N", "W", "N", "Si", "N", "N", "Si", "N", "Ru", "Ru", "Ru", "Ru", "Ru", "Ru", "Ru", "Ru", "Ru", "Ru", "Ru", "Ru", "Ru", "Ru", "Ru", "Ru", "Ru", "Ru", "Ru", "Ru", "Ru", "Ru", "Ru", "Ru", "Ru", "Ru", "Ru", "Ru", "Ru", "Ru", "Ru", "Ru", "Ru", "Ru", "Ru", "Ru", "Ru", "Ru", "Ru", "Ru", "Ru", "Ru", "Ru", "Ru", "Ru", "Ru", "Ru", "Ru", "Ru", "Ru", "Ru", "Ru", "Ru", "Ru", "Ru", "Ru", "Ru", "Ru", "Ru", "Ru", "Ru", "Ru", "Ru", "Ru", "Ru", "Ru", "Ru", "Ru", "Ru", "Ru", "Ru", "Ru", "Ru", "Ru", "Ru", "Ru", "Ru", "Ru", "Ru", "Ru", "Ru", "Ru", "Ru", "Ru"], "positions_A": [[-28.716, -2.392, 20.904], [-28.707, -0.719, 22.146], [-28.714, -0.722, 23.879], [-27.268, -1.56, 24.368], [-28.714, -0.724, 19.652], [-28.742, -0.738, 17.923], [-27.278, -1.553, 17.413], [-24.384, -4.893, 20.904], [-24.382, -3.222, 22.15], [-24.379, -3.226, 23.884], [-22.931, -4.057, 24.379], [-24.388, -3.221, 19.652], [-24.363, -3.228, 17.921], [-22.929, -4.056, 17.51], [-25.828, -2.394, 20.894], [-25.824, -0.72, 22.135], [-25.825, -0.722, 23.87], [-24.381, -1.555, 24.372], [-25.818, -0.739, 19.626], [-25.797, -0.742, 17.896], [-24.334, -1.565, 17.414], [-27.266, 0.114, 20.873], [-27.263, 1.779, 22.121], [-27.27, 1.782, 23.86], [-25.827, 0.947, 24.36], [-27.269, 1.765, 19.565], [-27.256, 1.752, 17.76], [-25.753, 0.903, 17.399], [-21.487, -4.899, 20.909], [-21.48, -3.223, 22.147], [-21.485, -3.224, 23.88], [-20.037, -4.059, 24.366], [-21.481, -3.235, 19.668], [-21.501, -3.228, 17.948], [-20.096, -4.093, 17.402], [-22.933, -2.389, 20.9], [-22.936, -0.718, 22.145], [-22.935, -0.72, 23.879], [-21.487, -1.553, 24.37], [-22.933, -0.711, 19.647], [-22.908, -0.708, 17.921], [-21.492, -1.574, 17.478], [-24.379, 0.116, 20.886], [-24.388, 1.787, 22.131], [-24.383, 1.783, 23.867], [-22.938, 0.95, 24.369], [-24.37, 1.795, 19.627], [-24.366, 1.795, 17.9], [-22.913, 0.975, 17.42], [-20.029, -2.399, 20.878], [-20.032, -0.727, 22.134], [-20.04, -0.723, 23.868], [-18.595, -1.56, 24.357], [-20.034, -0.729, 19.639], [-20.043, -0.745, 17.908], [-18.58, -1.552, 17.389], [-21.484, 0.109, 20.898], [-21.49, 1.78, 22.148], [-21.489, 1.783, 23.881], [-20.041, 0.946, 24.366], [-21.485, 1.777, 19.662], [-21.479, 1.79, 17.939], [-20.082, 0.913, 17.427], [-22.935, 2.622, 20.895], [-22.944, 4.288, 22.15], [-22.937, 4.287, 23.884], [-21.49, 3.452, 24.378], [-22.938, 4.301, 19.643], [-22.926, 4.299, 17.909], [-21.49, 3.452, 17.491], [-17.156, -2.394, 20.861], [-17.156, -0.726, 22.126], [-17.152, -0.724, 23.861], [-15.709, -1.558, 24.365], [-17.152, -0.713, 19.62], [-17.154, -0.701, 17.895], [-15.705, -1.526, 17.397], [-18.596, 0.118, 20.875], [-18.593, 1.779, 22.135], [-18.596, 1.78, 23.872], [-17.152, 0.943, 24.363], [-18.609, 1.792, 19.598], [-18.628, 1.793, 17.82], [-17.149, 0.97, 17.395], [-20.04, 2.613, 20.901], [-20.04, 4.284, 22.158], [-20.041, 4.286, 23.889], [-18.594, 3.448, 24.374], [-20.044, 4.284, 19.683], [-20.071, 4.308, 17.967], [-18.642, 3.503, 17.407], [-15.708, 0.115, 20.888], [-15.714, 1.782, 22.14], [-15.706, 1.781, 23.875], [-14.261, 0.948, 24.377], [-15.699, 1.785, 19.631], [-15.706, 1.788, 17.904], [-14.241, 0.971, 17.406], [-17.157, 2.614, 20.877], [-17.15, 4.28, 22.142], [-17.149, 4.284, 23.877], [-15.704, 3.449, 24.373], [-17.155, 4.286, 19.629], [-17.169, 4.289, 17.898], [-15.699, 3.462, 17.41], [-12.817, 0.114, 20.914], [-12.816, 1.785, 22.16], [-12.812, 1.784, 23.892], [-11.363, 0.949, 24.38], [-12.824, 1.779, 19.673], [-12.8, 1.802, 17.942], [-11.386, 0.945, 17.52], [-8.944, 0.834, 15.175], [-4.606, 0.432, 15.123], [0.081, 0.086, 15.211], [-14.135, -3.036, 15.143], [-9.415, -3.39, 15.184], [-5.033, -3.803, 15.176], [-10.46, 3.074, 15.175], [-6.077, 2.706, 15.146], [-11.52, -5.195, 15.153], [-15.577, -0.801, 15.142], [-10.91, -1.138, 15.153], [-6.548, -1.526, 15.168], [-11.415, 1.05, 13.856], [-6.855, 0.62, 13.777], [-2.288, 0.236, 13.847], [-16.536, -2.715, 13.771], [-11.905, -3.113, 13.799], [-7.307, -3.582, 13.788], [-4.072, -1.751, 13.849], [-8.187, 2.869, 13.785], [-13.707, -5.08, 13.784], [-9.118, -5.472, 13.796], [-13.207, -0.93, 13.843], [-8.649, -1.331, 13.784], [-13.736, 1.252, 12.475], [-9.158, 0.835, 12.475], [-4.579, 0.417, 12.475], [-18.797, -2.504, 12.475], [-14.218, -2.922, 12.475], [-9.64, -3.339, 12.475], [-6.346, -1.53, 12.475], [-10.443, 3.061, 12.475], [-5.864, 2.644, 12.475], [-11.407, -5.287, 12.475], [-15.504, -0.696, 12.475], [-10.925, -1.113, 12.475], [-7.35, -3.548, 11.11], [-11.447, 1.044, 11.11], [-6.868, 0.626, 11.11], [-2.289, 0.209, 11.11], [-16.508, -2.713, 11.11], [-11.929, -3.13, 11.11], [-8.635, -1.322, 11.11], [-4.057, -1.739, 11.11], [-8.153, 2.852, 11.11], [-13.696, -5.078, 11.11], [-9.117, -5.496, 11.11], [-13.214, -0.904, 11.11], [-9.64, -3.339, 9.724], [-13.736, 1.252, 9.724], [-9.158, 0.835, 9.724], [-4.579, 0.417, 9.724], [-18.797, -2.504, 9.724], [-14.218, -2.922, 9.724], [-10.925, -1.113, 9.724], [-6.346, -1.53, 9.724], [-10.443, 3.061, 9.724], [-5.864, 2.644, 9.724], [-11.407, -5.287, 9.724], [-15.504, -0.696, 9.724], [-11.929, -3.13, 8.383], [-7.35, -3.548, 8.383], [-11.447, 1.044, 8.383], [-6.868, 0.626, 8.383], [-2.289, 0.209, 8.383], [-16.508, -2.713, 8.383], [-13.214, -0.904, 8.383], [-8.635, -1.322, 8.383], [-4.057, -1.739, 8.383], [-8.153, 2.852, 8.383], [-13.696, -5.078, 8.383], [-9.117, -5.496, 8.383], [-14.218, -2.922, 7.095], [-9.64, -3.339, 7.095], [-13.736, 1.252, 7.095], [-9.158, 0.835, 7.095], [-4.579, 0.417, 7.095], [-18.797, -2.504, 7.095], [-15.504, -0.696, 7.095], [-10.925, -1.113, 7.095], [-6.346, -1.53, 7.095], [-10.443, 3.061, 7.095], [-5.864, 2.644, 7.095], [-11.407, -5.287, 7.095]]}}], "notes_on_the_results": {"notes": ["some of the sheet's atoms lie about a bond's length from the contact's, so mixed states may lie in its gap"]}, "run_times": ["starting structure from the learned potential PET-MAD, 2 runs (184 to 196 atoms): 233 to 250 s each on 16 vCPUs (AMD EPYC).", "r²SCAN+rVV10 relaxation in our DFT code, 2 runs (184 to 196 atoms): 1,782 to 3,638 s each on 60 vCPUs (AMD EPYC, Intel Xeon).", "r²SCAN+rVV10 single point in our DFT code, 2 runs (184 to 196 atoms): 319 to 547 s each on 60 vCPUs (AMD EPYC).", "r²SCAN+rVV10 single points on the whole and its two parts in our DFT code, 2 runs (184 to 196 atoms): 490 to 502 s each on 60 vCPUs (Intel Xeon)."]}